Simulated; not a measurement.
{"formula": "Ra2CrPaO6", "space_group": "Fm-3m", "property": "orbital make-up of the electronic states", "method": {"name": "r²SCAN+U (U = 1 eV on Cr), with Löwdin's projections of the states", "program": "our DFT code", "known_error": "In our tests on eleven compounds of Cr to Ni, VASP's U, which acts on other orbitals than our DFT code's, gave the d states 1 to 9 points more of the valence edge, in one made the lowest empty state another band's, and moved the d states' centre up by up to 0.4 eV and the anion's p down by up to 0.6 in the five where those were compared, while another choice of orbitals often changes a share by 10 to 60% of itself."}, "notes": ["Our DFT code projects the states on free atoms' orbitals, made orthogonal by Löwdin's method, and our own script averages over energy, so counts and shares are approximate.", "A shell's centre is the mean energy of the middle 80% of its filled states, over all its element's atoms, and its marks are the means around their 10% and 90% points. Its count includes its share of the bonds, so a formally empty shell has one too.", "What a shell has below the lowest energy that is counted, as in the 2s bands of N, O and F, is left out, so its count can be short.", "Energies are from the valence-band top, and states are counted down to −12 eV. A shell may have gaps between its marks, so its centre is a mean and needn't be a level. Weight in a distant band can pull a mark far out, and the centre too.", "The U lowers the filled states of the shell that it acts on and raises the empty ones, so these figures depend on its size.", "In reality the 5f states of Pa are much changed by spin–orbit coupling and by correlation, which are left out, so their figures are only a rough guide.", "The shares of the highest filled and the lowest empty state are means over any states that are degenerate with them. Those within 0.3 eV can differ, since a flatter band nearby can outweigh that state.", "The rest of the states lies in shells that aren't named, such as most elements' outer s, or in no orbital, as between the atoms. Most metals' empty p shells aren't projected on, so their neighbours' counts and shares take in part of that weight.", "The empty d shell of Ra is projected on for the shares, and not for the counts.", "The d shells of Ra and Pa are wide enough to take in part of the neighbours' states, so their weight in the filled states can be too high.", "The remaining notes are on the crystal's structure and ground state.", "Nearly all the compounds of Ra from which the hull is built are copies of like elements' compounds, so a missing competing phase is likelier than usual.", "Few compounds of Pa have been made, so a missing competing phase is likelier than usual.", "In our tests on oxides, the gap in r²SCAN with a U missed measured ones by 0.5 eV on average, and was about as often too wide as too narrow.", "r²SCAN+U can choose the wrong magnetic order, or give one to a crystal that really has none."], "values": {"filled_shells": {"Cr 3d": {"electrons_per_atom": 4.1, "centre_eV": -1.97, "lower_mark_eV": -4.0, "upper_mark_eV": -0.3}, "Pa 6d": {"electrons_per_atom": 1.8, "centre_eV": -3.61, "lower_mark_eV": -8.2, "upper_mark_eV": -2.1}, "Pa 5f": {"electrons_per_atom": 1.6, "centre_eV": -2.33, "lower_mark_eV": -3.6, "upper_mark_eV": -1.2}, "O 2p": {"electrons_per_atom": 4.9, "centre_eV": -2.45, "lower_mark_eV": -4.2, "upper_mark_eV": -1.0}}, "shares_within_0.3_eV_of_the_valence_band_top_percent": {"Cr 3d": 55, "O 2p": 36, "Pa 5f": 3, "Ra 6d": 2, "Pa 6d": 1, "the rest": 3}, "shares_within_0.3_eV_of_the_conduction_band_bottom_percent": {"Pa 5f": 95, "Cr 3d": 2, "Ra 6d": 1, "the rest": 1}, "shares_of_the_highest_filled_state_percent": {"Cr 3d": 55, "O 2p": 41, "Ra 6d": 2, "the rest": 2}, "shares_of_the_lowest_empty_state_percent": {"Pa 5f": 99, "the rest": 1}}, "structure": {"cell": {"a": 8.456}, "sites": [["Ra", "8c", 0.25, 0.25, 0.25], ["Cr", "4a", 0, 0, 0], ["Pa", "4b", 0.5, 0.5, 0.5], ["O", "24e", 0.2417, 0, 0]], "relaxed_in": "r²SCAN+U (U = 1 eV on Cr)", "starting_structure": "a guess, made by putting other elements into another crystal's structure, with its cell estimated from like compounds, by learned potentials and a fit to DFT's volumes"}, "ground_state": {"method": "r²SCAN+U", "program": "our DFT code", "energy_above_hull_meV_per_atom": 0, "magnetic_order": "antiferromagnetic"}, "run_times": {"this_property": ["Our DFT code, r²SCAN+U single point with density of states, 2 runs (20 atoms, 75 k-points, 700-point k-mesh for the density of states, spin-polarised): 58 to 62 s each on 16 vCPUs (Intel Xeon).", "Of these, the runs added for the analysis of the shells (methods run: r²SCAN+U) used 15 vCPU-minutes.", "Of these, the runs added for the analysis of the band edges (methods run: r²SCAN+U) used 17 vCPU-minutes.", "A calculation may also rest on runs that weren't added for it."]}}